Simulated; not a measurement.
{"title": "Selective deposition: H₂ [hydrogen] on what MoOF₄ [tetrafluorooxomolybdenum] leaves on amorphous TiO₂ with 4.1 OH per nm²", "notation": "A star marks what is bound to the surface. ·H marks a molecule or ligand that has taken up a hydrogen. ·H₂ marks one that has taken up two. Where an atom is called the face's, it may be the fragment's.", "series": [{"series": "Selective deposition: H₂ [hydrogen] on what MoOF₄ [tetrafluorooxomolybdenum] leaves on each surface", "what_changes": "the surface"}, {"series": "Selective deposition: H₂ [hydrogen] on what each precursor leaves on amorphous TiO₂ with 4.1 OH per nm²", "what_changes": "the precursor"}, {"series": "Selective deposition: each co-reactant on what MoOF₄ [tetrafluorooxomolybdenum] leaves on amorphous TiO₂ with 4.1 OH per nm²", "what_changes": "the co-reactant"}], "method": {"slab": "The slab is a free film of fixed area, which a learned potential quenched from the melt and r²SCAN+rVV10 relaxed. Its lower part is held, and its back is bare. r²SCAN+rVV10 chose the places of three split water molecules on top, and found none of the potential's annealed forms lower. It carries the product of the fastest first reaction that was found, O–H* + MoOF₄ → O–MoOF₃* + HF, with that O pulled off the face in the product's settled form. For this record DFT relaxed all but the 47 held atoms of the slab's 121 (MoTi₃₆H₅O₇₆F₃), in a periodic cell of 13.00 by 13.00 Å at 120° (1.46 nm²) that is 27.5 Å high.", "dft": "Plane-wave PAW DFT, with a cutoff of 570 eV (around which the plane waves fade out), the Γ point alone, Gaussian smearing of 0.01 eV and a dipole correction. Each gas is one molecule in a box, at the same cutoff. Structures were converged on r²SCAN+rVV10's own forces, to 0.03 eV/Å unless a doubt says otherwise, by our optimiser, in which a learned potential only chooses the next point. Each energy is then a single point with a search for lower electronic states, magnetic ones included. The values in HSE06-D3(BJ), optB88-vdW, rev-vdW-DF2 and ωB97M-V are such single points on r²SCAN+rVV10's structures, and not those methods' own minima or saddles.", "search_for_poses": "The bound state is the lowest unreacted one that the searches for reactions met, so only places near the reacting sites were tried.", "search_for_reactions": "The sorts of reaction were chosen by rule, from the molecule's groups and the face's sites. Each was searched with the potential PET-MAD (PET-MAD-S 1.6, learned from r²SCAN without spin), with D3(BJ) added, from many docked starts at a few sites of each kind, by climbing from half-made bonds and by driving them. A second search with a learned potential proposed further paths. DFT followed the likeliest paths of the likeliest sorts, going by their tops and by how firmly their products are held. A product is its own path's, and a lower one may lie at another site. A saddle has a negative curvature in DFT, and was followed down on both sides. No barrier was searched for between the gas, the bound state and a path's own start. A lower path, or another reaction altogether, may exist.", "warnings": "The optimiser's points go through the program's interface for dynamics, which can warn of a trajectory's energy whenever the search jumps to an unrelated structure. A real change of electronic state at a given structure shows against its single point, and is then listed as a doubt.", "states": "All of these are r²SCAN+rVV10's, unless a key names another method. An atom's number is its place in the cell, and a bonded neighbour is any atom within about 1.3 times the sum of the covalent radii, which at a saddle can be a mere contact. Energies count from the surface before the step, with any arriving gas far away. An imaginary wavenumber is from DFT's curvature along a direction that the optimiser's model gave, so its size is a lower limit. A slab's gap and edges are those of the whole thin slab at its k-points, surface states and underside included, so they aren't the material's own. Where a molecule has no bound empty level, its LUMO is a state of its box. The dipole is the whole cell's, and is positive where its positive end is on top. Lists of vibrations hold the other atoms still, and so can give a smaller imaginary one. Positions are those of the molecule and the atoms that hold it, with the vacuum along +z."}, "known_errors": ["This method's transition states missed our check against measurements: r²SCAN+rVV10 put 18 of 19, mostly of small molecules on silicon and metals, lower against the gas than experiments do, and was off by 0.38 eV on average (76% of their mean size, or 3.7 decades in a rate at 250 °C), and rev-vdW-DF2 by 0.30 eV (59%). A second check judged r²SCAN+rVV10's mean errors by pass marks that we fixed beforehand. Its measurements are mostly of small molecules, and its desorptions mostly of weakly bound ones, near 200 K. The 55 free-energy barriers to desorption from metals were 22% off, mostly too high, which passes, but is no better than guessing one value for all (rev-vdW-DF2 was 30% off, mostly too low, and misses). Without Au and Ag r²SCAN+rVV10's error is 32%, which would miss. The 31 on bare oxides and graphite were 18% off, which passes (rev-vdW-DF2 was 29% off, and misses). The 20 prefactors of desorption were 1.5 decades off, mostly too high, which only just passes, but is no better than guessing one value for all. The 16 free-energy barriers to a first reaction on metals were 26% off, mostly too low, which misses (rev-vdW-DF2 was 26% off, mostly too low, and misses). The 14 free-energy barriers to a layer's decomposition on metals were 51% off, mostly too high, which misses, and is no better than guessing one value for all (rev-vdW-DF2 was 50% off, and misses). The worst was four times too high, in a perfect layer that left its fragments no free site, and 3 more layers gave no value. The 10 chances that a precursor reacts at a collision were 4.2 decades off, too high in 8, which misses, and is no better than guessing one value for all (rev-vdW-DF2 was 4.0 decades off, too high in 8, and misses). About half of those references are our estimates from the dose that saturates a face, whereas the calculation is for its best site. The 12 chances that H₂ or CH₄ reacts at a collision with a metal were 1.6 decades off, too high in 12, which passes (rev-vdW-DF2 was 1.0 decades off, too high in 10, and passes). The 43 full layers' densities were 27% off, which misses. On metals the outcome was right for 42 of 43 molecules that react on heating, and 18 of 27 that leave whole, which misses. Another 5 of its slowest cases hadn't ended. No rate was checked for a precursor of Mo, Ru or Hf, on a native oxide, or for any precursor on a layer.", "In r²SCAN+rVV10, 39 bound states moved by 0.02 eV on average (1% of the binding), and by 0.2 eV at most. The tops of 34 fastest reactions moved by 0.11 eV (11% of the barrier): four were lower by 0.1 to 0.5 eV, and three were higher, the worst by 0.8 and 1.2 eV. Once a slower reaction's top fell by 0.5 eV, which made it the fastest. Both searches share their potentials and their rules for sites, so they can miss the same path.", "Outside the rates, energies are electronic ones, extrapolated to no smearing, with no zero-point, thermal or entropy terms and no spin–orbit coupling. They hold for this slab and coverage, and the slab's size wasn't varied for this case.", "The face is one ideal slab, without steps, defects or impurities other than any that its description names, and it carries one such molecule in each cell.", "These are calculated steps on ideal slabs, and no forecast of whether or where a film grows, even where the methods agree. A rule that we built on such steps called 22 of 50 published cases of selective deposition rightly (44%), where always saying “no selectivity” gets 25."], "binding": {"value": {"quantity": "adsorption energy, which is negative where it binds. With its sign turned it's the barrier to desorption, if none lies in the way of adsorption", "eV": {"r²SCAN+rVV10": -0.15, "HSE06-D3(BJ)": -0.15, "optB88-vdW": -0.13, "rev-vdW-DF2": -0.1, "ωB97M-V": -0.15}, "agreement": "The slab's 5 methods with dispersion agree on the sign, and span 0.05 eV, or 33% of r²SCAN+rVV10's value."}, "held_by": "no bond or hydrogen bond, going by distances", "shortest_distances_Å": {"its H to the face's Ti": 2.56}, "states": {"the surface alone": {"bonded_neighbours_Å": {"Ti100": "O11 1.75, O89 1.85, O71 1.87, O50 2.07, F121 1.92"}, "bader_charges_e": {"Ti100": 2.34}, "gap_eV": {"r²SCAN+rVV10": 3.17, "HSE06-D3(BJ)": 4.35}, "band_edges_from_the_vacuum_eV": {"r²SCAN+rVV10": {"highest_filled": -8.46, "lowest_empty": -5.29}, "HSE06-D3(BJ)": {"highest_filled": -9.2, "lowest_empty": -4.86}}, "dipole_e_Å": -0.23}, "the free molecule": {"bonded_neighbours_Å": {"H122": "H123 0.74", "H123": "H122 0.74"}, "bader_charges_e": {"H122": 0.0, "H123": 0.0}, "homo_lumo_gap_eV": {"r²SCAN+rVV10": 10.91, "HSE06-D3(BJ)": 11.49}}, "the bound molecule": {"bonded_neighbours_Å": {"Ti100": "O11 1.75, O89 1.85, O71 1.88, O50 2.06, F121 1.92", "H122": "H123 0.75", "H123": "H122 0.75"}, "bader_charges_e": {"Ti100": 2.35, "H122": 0.01, "H123": 0.01, "sum over the atoms from the gas": 0.01}, "gap_eV": {"r²SCAN+rVV10": 3.17, "HSE06-D3(BJ)": 4.34}, "dipole_e_Å": -0.19}}, "vibrations": {"method": "r²SCAN+rVV10, harmonic, with imaginary wavenumbers written as negative", "moving_atoms": "H2", "zero_point_energy_less_the_reactants_eV": 0.09, "wavenumbers_per_cm": [4319, 608, 278, 247, 235, 135]}, "positions_Å": "O11 -1.16 9.09 13.92; O50 0.44 6.83 13.81; O71 -1.64 6.89 15.56; O89 1.42 8.82 15.16; Ti100 -0.32 8.18 15.17; F121 -0.70 9.28 16.69; H122 1.11 6.94 16.88; H123 0.50 6.51 16.93"}, "reactions": [{"sort": "transfer of its hydrogen to the fragment's F", "equation": "MoO₂F₃* + H₂ → MoHO₂F₂* + HF", "outcome": "All the structures that it had calculated, on any proposed path, were then linked to their near neighbours. The top that is given is the highest structure on the lowest such chain from the whole molecule to a product of this sort, perhaps at another site. That product is the one given on the surface. Any doubts or notes on a saddle or a path are the first search's. The by-product was then taken away and the rest relaxed by DFT, with no saddle for its leaving searched for.", "doubts": ["Its top is the highest structure on the lowest way through all that DFT's search calculated, and may be no true saddle.", "Some of these results are doubtful; see the notes after them."], "values": [{"quantity": "barrier, from the bound molecule to the approximate top", "eV": {"r²SCAN+rVV10": 1.2, "HSE06-D3(BJ)": 1.19, "optB88-vdW": 1.26, "rev-vdW-DF2": 1.15, "ωB97M-V": 1.43}, "agreement": "The slab's 5 methods with dispersion span 0.28 eV, or 23% of r²SCAN+rVV10's value."}, {"quantity": "energy of the approximate top, from the reactants apart", "eV": {"r²SCAN+rVV10": 1.05, "HSE06-D3(BJ)": 1.03, "optB88-vdW": 1.13, "rev-vdW-DF2": 1.05, "ωB97M-V": 1.28}, "agreement": "The slab's 5 methods with dispersion agree on the sign, and span 0.25 eV, or 24% of r²SCAN+rVV10's value."}, {"quantity": "reaction energy with all the products on the surface, from the reactants apart", "eV": {"r²SCAN+rVV10": 0.94, "HSE06-D3(BJ)": 0.8, "optB88-vdW": 1.02, "rev-vdW-DF2": 0.95, "ωB97M-V": 0.98}, "agreement": "The slab's 5 methods with dispersion agree on the sign, and span 0.22 eV, or 23% of r²SCAN+rVV10's value."}, {"quantity": "reaction energy with the by-product in the gas, from the reactants apart", "eV": {"r²SCAN+rVV10": 1.49, "HSE06-D3(BJ)": 1.21, "optB88-vdW": 1.47, "rev-vdW-DF2": 1.36, "ωB97M-V": 1.41}, "agreement": "The slab's 5 methods with dispersion agree on the sign, and span 0.28 eV, or 19% of r²SCAN+rVV10's value."}, {"quantity": "desorption energy of the by-product, which includes the surface's relaxation afterwards, with no barrier searched for", "eV": {"r²SCAN+rVV10": 0.54, "HSE06-D3(BJ)": 0.41, "optB88-vdW": 0.45, "rev-vdW-DF2": 0.41, "ωB97M-V": 0.43}, "agreement": "The slab's 5 methods with dispersion agree on the sign, and span 0.13 eV, or 24% of r²SCAN+rVV10's value."}], "notes": ["HSE06-D3(BJ)'s values are less sure, since the program warned of the approximate top (dispersion reference change)."], "states": [{"state": "the approximate top", "lengths_Å": {"H123–F121": 1.23, "Mo117–H122": 1.91, "H122–H123": 0.93, "Ti100–F121": 2.04, "Mo117–F121": 3.32}, "bonded_neighbours_Å": {"Ti100": "O11 1.81, O71 1.88, O89 1.92, O115 2.03, O50 2.04, F121 2.04", "Mo117": "O118 1.66, O115 1.76, O89 2.49, F119 1.85, F120 1.92, H122 1.91", "F121": "H123 1.23, Ti100 2.04", "H122": "H123 0.93, Mo117 1.91", "H123": "H122 0.93, F121 1.23"}, "bader_charges_e": {"Ti100": 2.38, "Mo117": 2.77, "F121": -0.71, "H122": -0.36, "H123": 0.47}, "gap_eV": {"r²SCAN+rVV10": 3.02, "HSE06-D3(BJ)": 4.1}, "dipole_e_Å": 0.02}, {"state": "the products together on the surface", "bonded_neighbours_Å": {"Ti100": "O11 1.77, O89 1.87, O71 1.89, O115 2.03, O50 2.04, F121 2.26", "Mo117": "O118 1.66, O115 1.76, H122 1.78, F119 1.87, F120 1.94", "F121": "H123 0.99, Ti100 2.26", "H122": "Mo117 1.78", "H123": "F121 0.99"}, "bader_charges_e": {"Ti100": 2.35, "Mo117": 2.71, "F121": -0.74, "H122": -0.39, "H123": 0.67}, "gap_eV": {"r²SCAN+rVV10": 3.13, "HSE06-D3(BJ)": 4.25}, "dipole_e_Å": -0.03}, {"state": "the product without its by-product", "bonded_neighbours_Å": {"Ti100": "O11 1.77, O89 1.86, O71 1.87, O115 2.02, O50 2.10", "Mo117": "O118 1.66, O115 1.76, H122 1.78, F119 1.87, F120 1.94", "H122": "Mo117 1.78"}, "bader_charges_e": {"Ti100": 2.31, "Mo117": 2.68, "H122": -0.37}, "gap_eV": {"r²SCAN+rVV10": 3.15, "HSE06-D3(BJ)": 4.25}, "dipole_e_Å": 0.03}], "vibrations_at_its_top": {"method": "r²SCAN+rVV10, harmonic, with imaginary wavenumbers written as negative", "moving_atoms": "H2FMoTi", "zero_point_energy_less_the_reactants_eV": 0.11, "wavenumbers_per_cm": [2079, 1553, 1091, 1050, 667, 573, 454, 428, 382, 338, 317, 290, 243, 171, -362]}, "positions_Å": {"the approximate top": "O11 -1.07 9.09 14.03; Ti28 2.69 10.17 15.84; O50 0.59 6.95 13.89; O71 -1.76 6.85 15.51; O89 1.12 9.22 15.78; Ti100 -0.34 8.06 15.33; O115 -1.04 8.74 17.11; Mo117 0.16 9.59 18.05; O118 -0.25 9.35 19.65; F119 -0.31 11.35 17.72; F120 2.01 10.10 18.03; F121 0.71 6.73 16.46; H122 1.11 7.94 18.21; H123 0.94 7.41 17.47", "the product without its by-product": "O11 -1.21 9.03 13.83; Ti28 2.67 10.05 15.76; O50 0.51 6.89 13.89; O71 -1.63 6.87 15.55; O89 1.29 9.01 15.24; Ti100 -0.41 8.24 15.20; O115 -1.26 9.52 16.51; Mo117 -0.17 9.64 17.89; O118 -0.85 8.93 19.23; F119 0.03 11.46 18.27; F120 1.78 9.71 17.79; H122 0.34 8.07 17.24"}, "notes_on_the_results": {"doubts": ["A stretch of that way, between two like minima, has no located saddle, and a higher one may lie there."]}}, {"sort": "transfer of its hydrogen to the fragment's O", "equation": "MoO₂F₃* + H₂ → MoHOF₃(OH)*", "reacting_bonds": {"where_the_path's_search_began": "at the grafted Mo, with the molecule's hydrogen going straight to the O", "bonds_to_form": ["H123–O115", "Mo117–H122"], "bonds_to_break": ["H122–H123"]}, "outcome": "One saddle was found on the path.", "values": [{"quantity": "barrier, from the bound molecule to the highest saddle", "eV": {"r²SCAN+rVV10": 1.79, "HSE06-D3(BJ)": 1.92, "optB88-vdW": 1.88, "rev-vdW-DF2": 1.79, "ωB97M-V": 2.0}, "agreement": "The slab's 5 methods with dispersion span 0.21 eV, or 12% of r²SCAN+rVV10's value."}, {"quantity": "energy of the highest saddle, from the reactants apart", "eV": {"r²SCAN+rVV10": 1.65, "HSE06-D3(BJ)": 1.76, "optB88-vdW": 1.74, "rev-vdW-DF2": 1.69, "ωB97M-V": 1.85}, "agreement": "The slab's 5 methods with dispersion agree on the sign, and span 0.20 eV, or 12% of r²SCAN+rVV10's value."}, {"quantity": "reaction energy with all the products on the surface, from the reactants apart", "eV": {"r²SCAN+rVV10": 0.6, "HSE06-D3(BJ)": 0.59, "optB88-vdW": 0.73, "rev-vdW-DF2": 0.72, "ωB97M-V": 0.47}, "agreement": "The slab's 5 methods with dispersion agree on the sign, and span 0.26 eV, or 43% of r²SCAN+rVV10's value."}], "states": [{"state": "the saddle", "is": "a saddle", "energy_eV": 1.65, "lengths_Å": {"H123–O115": 1.24, "Mo117–H122": 1.85, "H122–H123": 1.03}, "angles_deg": {"H122–H123–O115": 141, "H123–H122–Mo117": 75}, "imaginary_wavenumber_per_cm": 1488, "bonded_neighbours_Å": {"O115": "H123 1.24, Mo117 1.81", "Mo117": "O118 1.67, O115 1.81, O102 2.46, H122 1.85, H123 1.87, F119 1.87, F120 1.99, F121 2.31", "H122": "Mo117 1.85", "H123": "O115 1.24, Mo117 1.87"}, "bader_charges_e": {"O115": -0.91, "Mo117": 2.74, "H122": -0.26, "H123": 0.39, "sum over the atoms from the gas": 0.13}, "gap_eV": {"r²SCAN+rVV10": 2.83, "HSE06-D3(BJ)": 3.99}, "dipole_e_Å": -0.09}, {"state": "the path's end", "is": "a minimum", "energy_eV": 0.6, "lengths_Å": {"H123–O115": 0.96, "Mo117–H122": 1.67, "H122–H123": 2.04}, "bonded_neighbours_Å": {"O115": "H123 0.96, Mo117 1.92", "Mo117": "O118 1.65, O115 1.92, O102 2.41, H122 1.67, F119 1.89, F120 2.06, F121 2.23", "H122": "Mo117 1.67", "H123": "O115 0.96"}, "bader_charges_e": {"O115": -1.07, "Mo117": 2.65, "H122": -0.2, "H123": 0.6, "sum over the atoms from the gas": 0.39}, "gap_eV": {"r²SCAN+rVV10": 2.84, "HSE06-D3(BJ)": 4.1}, "dipole_e_Å": -0.21}]}], "other_sorts_that_were_searched": [{"sort": "addition of its H–H to the fragment's oxygen", "equation": "MoO₂F₃* + H₂ → (MoO₂F₃·H₂)*, with its H–H bond parted", "outcome": "The potential ranked it behind those above, so DFT didn't follow it."}], "rates": {"about": "Rates are by transition-state theory, from each named method's energies on r²SCAN+rVV10's structures, with a value for each temperature. The spread is the range of the methods' logarithms. rev-vdW-DF2 and optB88-vdW are close kin, so their agreement shows little. Gases are ideal, with their translation, rigid rotation, symmetry number and spin. Calculated vibrations are r²SCAN+rVV10's harmonic ones, of the whole molecule and of the surface's light atoms that it engages. A small imaginary one counts as real, and any under 50 cm⁻¹ is raised to that. Estimated vibrations come from a rule of ours, which turns a gas's rigid motions into soft vibrations and is fitted to calculated ones, so their prefactors are only typical ones. On 919 calculated states, most of them outside that fit, it misses the free energy's thermal part by 12% on average (about 13-fold in a rate at 280 °C), and by far more with bulky ligands, so it's shifted to match a like calculated state where there is one. Where H₂ meets a precursor's fragment, the estimate for a top or an added product is instead the median of the like calculated ones, which misses those by 7% on average. Every site is taken to cover 0.2 nm², to match the calculated one, to ignore its neighbours and to trap each molecule that strikes it while it's empty. Desorption follows from that by detailed balance. “At once” marks a constant over kT/h, about 10¹³ s⁻¹, where this theory fails and no spread is given. A reaction's rate is how fast an unreacted site is converted for good, if that were its only reaction. A product can fall back until its by-product leaves, or until a further step uses it up, which is assumed to take a second. Only the time that a site spends unreacted is counted, so a rate can exceed that step's. The rate includes the wait for a molecule, so it can't exceed the collisions, and methods that all reach that limit may still differ on the barrier. Tunnelling, other conformers and a weakly bound molecule's free gliding are left out, so the spread isn't the whole error. These are single steps on an ideal face, and not rates of growth.", "celsius": [150, 250, 350, 450], "gas_pressure_Pa": 10, "log10_collisions_with_a_site_per_second": [5.3, 5.2, 5.2, 5.1], "the_whole_molecule": {"vibrations": "calculated", "entropy_of_adsorption_J_per_mol_K_at_250_C_and_1_bar": -91, "desorption": {"log10_rate_constant_per_second": {"r²SCAN+rVV10": ["at once", "at once", "at once", "at once"], "rev-vdW-DF2": ["at once", "at once", "at once", "at once"], "optB88-vdW": ["at once", "at once", "at once", "at once"], "HSE06-D3(BJ)": ["at once", "at once", "at once", "at once"], "ωB97M-V": ["at once", "at once", "at once", "at once"]}}, "log10_share_of_sites_taken_if_it_did_not_react": {"r²SCAN+rVV10": [-7.9, -8.1, -8.2, -8.2], "rev-vdW-DF2": [-8.4, -8.5, -8.5, -8.5], "optB88-vdW": [-8.0, -8.2, -8.3, -8.3], "HSE06-D3(BJ)": [-7.8, -8.0, -8.1, -8.2], "ωB97M-V": [-7.9, -8.0, -8.1, -8.2], "spread": [0.6, 0.5, 0.4, 0.3]}}, "reactions": [{"equation": "MoO₂F₃* + H₂ → MoHO₂F₂* + HF", "note": "An approximate top stands in for its transition state, so its rate is rough.", "vibrations": "calculated", "over_its_transition_state_from_the_bound_molecule": {"log10_prefactor_per_second_at_250_C": 11.2, "arrhenius_activation_energy_eV_at_250_C": {"r²SCAN+rVV10": 1.16, "rev-vdW-DF2": 1.12, "optB88-vdW": 1.23, "HSE06-D3(BJ)": 1.15, "ωB97M-V": 1.39}, "log10_rate_constant_per_second": {"r²SCAN+rVV10": [-2.7, 0.0, 1.8, 3.1], "rev-vdW-DF2": [-2.2, 0.4, 2.1, 3.4], "optB88-vdW": [-3.5, -0.6, 1.2, 2.6], "HSE06-D3(BJ)": [-2.6, 0.1, 1.9, 3.1], "ωB97M-V": [-5.4, -2.2, -0.1, 1.5], "spread": [3.2, 2.6, 2.2, 1.9]}}, "log10_reverse_rate_constant_per_second": {"r²SCAN+rVV10": [12.2, 12.3, 12.4, 12.5], "rev-vdW-DF2": [12.3, 12.4, 12.5, 12.5], "optB88-vdW": [12.2, 12.4, 12.4, 12.5], "HSE06-D3(BJ)": [10.8, 11.2, 11.4, 11.6], "ωB97M-V": [9.9, 10.5, 10.8, 11.1], "spread": [2.4, 1.9, 1.7, 1.4]}, "desorption_of_its_by_product": {"log10_prefactor_per_second_at_250_C": 15.8, "arrhenius_activation_energy_eV_at_250_C": {"r²SCAN+rVV10": 0.49, "rev-vdW-DF2": 0.36, "optB88-vdW": 0.4, "HSE06-D3(BJ)": 0.36, "ωB97M-V": 0.38}, "log10_rate_constant_per_second": {"r²SCAN+rVV10": [10.0, 11.1, 11.8, 12.4], "rev-vdW-DF2": [11.6, 12.4, 13.0, "at once"], "optB88-vdW": [11.1, 12.0, 12.6, 13.0], "HSE06-D3(BJ)": [11.6, 12.4, 13.0, "at once"], "ωB97M-V": [11.3, 12.2, 12.8, 13.2], "spread": [1.6, 1.3, 1.2, null]}}, "log10_chance_that_a_colliding_molecule_reacts_before_it_leaves": {"r²SCAN+rVV10": [-18.1, -14.6, -12.2, -10.7], "rev-vdW-DF2": [-16.6, -13.6, -11.7, -10.4], "optB88-vdW": [-18.0, -14.6, -12.4, -11.0], "HSE06-D3(BJ)": [-15.7, -13.1, -11.4, -10.2], "ωB97M-V": [-18.6, -15.5, -13.4, -11.9], "spread": [2.9, 2.4, 2.0, 1.7]}, "log10_rate_per_site_per_second_if_it_were_the_only_reaction": {"r²SCAN+rVV10": [-12.8, -9.3, -7.1, -5.5], "rev-vdW-DF2": [-11.4, -8.4, -6.5, -5.2], "optB88-vdW": [-12.7, -9.4, -7.2, -5.8], "HSE06-D3(BJ)": [-10.4, -7.9, -6.2, -5.0], "ωB97M-V": [-13.3, -10.3, -8.2, -6.8], "spread": [2.9, 2.4, 2.0, 1.8]}}, {"equation": "MoO₂F₃* + H₂ → MoHOF₃(OH)*", "note": "By r²SCAN+rVV10 at 150 °C its product mostly falls back, so its rate rests on the assumed further step, and would be higher if that is quicker.", "vibrations": "calculated and estimated", "over_its_transition_state_from_the_bound_molecule": {"log10_prefactor_per_second_at_250_C": 11.3, "log10_rate_constant_per_second": {"r²SCAN+rVV10": [-9.7, -5.7, -2.9, -1.0], "rev-vdW-DF2": [-9.6, -5.6, -2.9, -1.0], "optB88-vdW": [-10.7, -6.5, -3.6, -1.6], "HSE06-D3(BJ)": [-11.2, -6.9, -4.0, -1.9], "ωB97M-V": [-12.1, -7.6, -4.6, -2.4], "spread": [2.5, 2.0, 1.7, 1.4]}}, "log10_rate_per_site_per_second_if_it_were_the_only_reaction": {"r²SCAN+rVV10": [-19.4, -17.7, -16.6, -15.8], "rev-vdW-DF2": [-20.9, -18.9, -17.6, -16.6], "optB88-vdW": [-21.0, -19.0, -17.6, -16.7], "HSE06-D3(BJ)": [-19.5, -17.7, -16.5, -15.7], "ωB97M-V": [-20.0, -16.5, -15.5, -14.8], "spread": [1.6, 2.5, 2.1, 1.9]}}]}, "notes_on_the_results": {"doubts": ["This is one patch of 1.5 nm² of one glass, whose sites differ from each other and from other patches'. It has a hollow about 5 Å deep. In r²SCAN+rVV10 its three water molecules gain 1.35, 1.05 and 0.44 eV in turn, so the last is too weakly bound to stay even in moist air, and the second would probably desorb in a hot, dry reactor.", "The fragment is taken as given. By r²SCAN+rVV10 at 250 °C and 10 Pa it forms at 10^4.2 s⁻¹ for each site."]}, "run_times": ["r²SCAN+rVV10 relaxation, with the learned potential PET-MAD choosing the steps, 15 runs (121 to 123 atoms): 52 to 298 s each on 16 vCPUs (AMD EPYC, Intel Xeon).", "r²SCAN+rVV10 single point, with a search for lower electronic states, 24 runs (121 to 123 atoms): 101 to 537 s each on 16 vCPUs (AMD EPYC, Intel Xeon).", "r²SCAN+rVV10 relaxation of a molecule in the DFT code, with the learned potential PET-MAD choosing the steps, 3 runs (2 atoms): 11 to 34 s each on 8 vCPUs (AMD EPYC, Intel Xeon).", "r²SCAN+rVV10 single point of a molecule in the DFT code, with a search for lower electronic states, 3 runs (2 atoms): 14 to 33 s each on 8 vCPUs (AMD EPYC, Intel Xeon).", "search for the step's paths with the learned potential PET-MAD and D3(BJ), 3 runs (123 atoms): 733 to 3,216 s each on 16 vCPUs (Intel Xeon).", "first guesses at the step's saddles with the learned potential PET-MAD and D3(BJ), 3 runs (123 atoms): 234 to 528 s each on 16 vCPUs (AMD EPYC, Intel Xeon).", "searches for saddles and their ends with a learned potential, and not DFT, 9 runs (123 atoms): 2 to 128 s each on one shared H100.", "turning groups about their bonds, with no energies, 3 runs: 2 s each on 4 vCPUs (Intel Xeon).", "checks of the proposed structures with the learned potential PET-MAD and D3(BJ), 3 runs (123 atoms): 153 to 320 s each on 8 vCPUs (AMD EPYC, Intel Xeon).", "r²SCAN+rVV10 search for saddles and their ends in the DFT code, with the learned potential PET-MAD choosing the steps, 2 runs (123 atoms): 1,506 to 6,276 s each on 32 vCPUs (AMD EPYC, Intel Xeon).", "r²SCAN+rVV10 search for saddles and their ends in the DFT code, with the learned potential PET-MAD choosing the steps, 3 runs (123 atoms): 569 to 625 s each on 16 vCPUs (AMD EPYC).", "anneals by molecular dynamics, and relaxations with a learned potential, and not DFT, 3 runs (121 to 123 atoms): 42 to 47 s each on one shared H100.", "rev-vdW-DF2 single point of a molecule in the DFT code, with a search for lower electronic states, 3 runs (2 atoms): 10 to 16 s each on 8 vCPUs (AMD EPYC).", "optB88-vdW single point of a molecule in the DFT code, with a search for lower electronic states, 3 runs (2 atoms): 9 to 16 s each on 8 vCPUs (AMD EPYC).", "HSE06-D3(BJ) single point of a molecule in the DFT code, with a search for lower electronic states, 3 runs (2 atoms): 11 to 16 s each on 8 vCPUs (AMD EPYC).", "ωB97M-V single point of a molecule in the DFT code, with a search for lower electronic states, 3 runs (2 atoms): 27 to 38 s each on 8 vCPUs (AMD EPYC).", "rev-vdW-DF2 single point, with a search for lower electronic states, 4 runs (121 to 123 atoms): 55 to 371 s each on 16 vCPUs (AMD EPYC, Intel Xeon).", "optB88-vdW single point, with a search for lower electronic states, 4 runs (121 to 123 atoms): 56 to 311 s each on 16 vCPUs (AMD EPYC, Intel Xeon).", "HSE06-D3(BJ) single point, with a search for lower electronic states, 4 runs (121 to 123 atoms): 332 to 908 s each on 16 vCPUs (AMD EPYC, Intel Xeon).", "ωB97M-V single point, with a search for lower electronic states, 4 runs (121 to 123 atoms): 1,378 to 4,038 s each on 16 vCPUs (AMD EPYC, Intel Xeon).", "rev-vdW-DF2 single points on 4 structures in the DFT code, with a search for lower electronic states, 2 runs (123 atoms): 272 to 367 s each on 16 vCPUs (AMD EPYC, Intel Xeon).", "optB88-vdW single points on 4 structures in the DFT code, with a search for lower electronic states, 2 runs (123 atoms): 253 to 293 s each on 16 vCPUs (AMD EPYC).", "HSE06-D3(BJ) single points on 4 structures in the DFT code, with a search for lower electronic states, 2 runs (123 atoms): 1,844 to 4,522 s each on 16 vCPUs (AMD EPYC, Intel Xeon).", "ωB97M-V single points on 4 structures in the DFT code, with a search for lower electronic states, 2 runs (123 atoms): 6,319 to 6,463 s each on 16 vCPUs (AMD EPYC).", "rev-vdW-DF2 single points on 3 structures in the DFT code, with a search for lower electronic states (123 atoms): 277 s on 16 vCPUs (AMD EPYC).", "optB88-vdW single points on 3 structures in the DFT code, with a search for lower electronic states (123 atoms): 303 s on 16 vCPUs (AMD EPYC).", "HSE06-D3(BJ) single points on 3 structures in the DFT code, with a search for lower electronic states (123 atoms): 1,355 s on 16 vCPUs (AMD EPYC).", "ωB97M-V single points on 3 structures in the DFT code, with a search for lower electronic states (123 atoms): 5,339 s on 16 vCPUs (AMD EPYC).", "r²SCAN+rVV10 force constants by finite differences in the DFT code, 11 runs (121 to 123 atoms): 81 to 424 s each on 16 vCPUs (AMD EPYC, Intel Xeon).", "r²SCAN+rVV10 force constants by finite differences in the DFT code, 2 runs (2 atoms): 23 to 77 s each on 8 vCPUs (AMD EPYC, Intel Xeon)."]}